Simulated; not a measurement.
{"formula": "K3MoCl6", "space_group": "P2_1/c", "property": "infrared spectrum", "method": {"name": "r²SCAN+U+rVV10 (U = 2.7 eV on Mo), from the harmonic vibrations at Γ and the Born charges, with those charges from Berry phases, and with the electronic permittivity in HSE06", "program": "dft", "known_error": "In our tests of r²SCAN on 200 measured infrared and Raman lines of 41 crystals, half of the frequencies were within 1.6% and nine in ten within 7%, soft ones worst, but no intensity was compared with a measurement; none of those tests was on a magnet."}, "notes": ["By symmetry, the optical modes are 27Ag + 27Bg, seen in Raman spectra alone; and 32Au + 31Bu, seen in infrared spectra alone.", "Only a few kinds of bond are examined in naming a mode's motion, so it may also stretch others.", "The lines are at their harmonic, transverse frequencies. Stability away from Γ wasn't calculated. Intensities are areas, averaged over directions and for a mole of the formula as it's written. A relative one has the largest as 100, and is null where symmetry forbids the line. Brackets give the direction of the field that is absorbed. Only the main shares of the kinetic energy are given.", "The remaining notes are on the crystal's structure and ground state.", "r²SCAN+U+rVV10 can choose the wrong magnetic order, or give one to a crystal that really has none."], "caution": "Some of these results are doubtful; see the notes after them.", "structure": {"cell": {"a": 12.629, "b": 7.528, "c": 11.953, "beta": 108.36}, "sites": [["K", "4e", 0.0947, 0.0549, 0.355], ["K", "4e", 0.317, 0.5681, 0.2644], ["K", "4e", 0.3181, 0.0706, 0.1143], ["Mo", "2a", 0, 0, 0], ["Mo", "2d", 0.5, 0, 0.5], ["Cl", "4e", 0.0947, 0.2244, 0.5999], ["Cl", "4e", 0.1215, 0.0022, 0.8752], ["Cl", "4e", 0.1317, 0.6818, 0.6524], ["Cl", "4e", 0.3473, 0.7021, 0.0057], ["Cl", "4e", 0.3507, 0.2094, 0.3931], ["Cl", "4e", 0.5004, 0.1357, 0.6895]], "relaxed_in": "r²SCAN+U+rVV10 (U = 2.7 eV on Mo)", "starting_structure": "a calculated one from the Materials Project"}, "values": {"infrared_active_lines": 63, "strongest_line_cm-1": 295, "its_intensity_km_per_mol": 170, "total_intensity_km_per_mol": 1205, "highest_polar_longitudinal_frequency_cm-1": 332, "lines": [{"frequency_cm-1": 40, "symmetry": "Au (∥ b)", "relative_intensity": 4, "raman_active": false, "kinetic_energy": "Cl 52%, Mo 25%, K 23%", "motion": "shifts MoCl₆ groups"}, {"frequency_cm-1": 43, "symmetry": "Ag", "relative_intensity": null, "raman_active": true, "kinetic_energy": "K 65%, Cl 35%"}, {"frequency_cm-1": 44, "symmetry": "Bu (⊥ b)", "relative_intensity": 0, "raman_active": false, "kinetic_energy": "Cl 52%, Mo 28%, K 20%", "motion": "shifts MoCl₆ groups"}, {"frequency_cm-1": 44, "symmetry": "Bg", "relative_intensity": null, "raman_active": true, "kinetic_energy": "Cl 77%, K 23%", "motion": "turns MoCl₆ groups"}, {"frequency_cm-1": 46, "symmetry": "Ag", "relative_intensity": null, "raman_active": true, "kinetic_energy": "Cl 57%, K 43%", "motion": "turns MoCl₆ groups"}, {"frequency_cm-1": 48, "symmetry": "Au (∥ b)", "relative_intensity": 5, "raman_active": false, "kinetic_energy": "K 51%, Cl 34%, Mo 15%"}, {"frequency_cm-1": 49, "symmetry": "Bg", "relative_intensity": null, "raman_active": true, "kinetic_energy": "Cl 73%, K 27%", "motion": "turns MoCl₆ groups"}, {"frequency_cm-1": 54, "symmetry": "Bu (⊥ b)", "relative_intensity": 2, "raman_active": false, "kinetic_energy": "Cl 53%, Mo 28%, K 18%", "motion": "shifts MoCl₆ groups"}, {"frequency_cm-1": 58, "symmetry": "Au (∥ b)", "relative_intensity": 4, "raman_active": false, "kinetic_energy": "K 45%, Cl 35%, Mo 21%"}, {"frequency_cm-1": 58, "symmetry": "Bg", "relative_intensity": null, "raman_active": true, "kinetic_energy": "K 58%, Cl 42%"}, {"frequency_cm-1": 59, "symmetry": "Bg", "relative_intensity": null, "raman_active": true, "kinetic_energy": "Cl 69%, K 31%", "motion": "turns MoCl₆ groups"}, {"frequency_cm-1": 61, "symmetry": "Bu (⊥ b)", "relative_intensity": 6, "raman_active": false, "kinetic_energy": "K 57%, Cl 28%, Mo 15%"}, {"frequency_cm-1": 62, "symmetry": "Au (∥ b)", "relative_intensity": 5, "raman_active": false, "kinetic_energy": "Cl 44%, K 30%, Mo 26%", "motion": "shifts MoCl₆ groups"}, {"frequency_cm-1": 63, "symmetry": "Ag", "relative_intensity": null, "raman_active": true, "kinetic_energy": "Cl 68%, K 32%", "motion": "turns MoCl₆ groups"}, {"frequency_cm-1": 64, "symmetry": "Ag", "relative_intensity": null, "raman_active": true, "kinetic_energy": "Cl 51%, K 49%"}, {"frequency_cm-1": 65, "symmetry": "Bu (⊥ b)", "relative_intensity": 9, "raman_active": false, "kinetic_energy": "Cl 44%, K 38%, Mo 18%"}, {"frequency_cm-1": 65, "symmetry": "Bg", "relative_intensity": null, "raman_active": true, "kinetic_energy": "Cl 59%, K 41%", "motion": "turns MoCl₆ groups"}, {"frequency_cm-1": 71, "symmetry": "Bg", "relative_intensity": null, "raman_active": true, "kinetic_energy": "K 56%, Cl 44%"}, {"frequency_cm-1": 73, "symmetry": "Au (∥ b)", "relative_intensity": 0, "raman_active": false, "kinetic_energy": "K 69%, Cl 22%"}, {"frequency_cm-1": 73, "symmetry": "Bu (⊥ b)", "relative_intensity": 4, "raman_active": false, "kinetic_energy": "Cl 48%, K 26%, Mo 26%", "motion": "shifts MoCl₆ groups"}, {"frequency_cm-1": 78, "symmetry": "Ag", "relative_intensity": null, "raman_active": true, "kinetic_energy": "Cl 68%, K 32%", "motion": "turns MoCl₆ groups"}, {"frequency_cm-1": 78, "symmetry": "Au (∥ b)", "relative_intensity": 0, "raman_active": false, "kinetic_energy": "K 43%, Cl 34%, Mo 23%"}, {"frequency_cm-1": 79, "symmetry": "Bg", "relative_intensity": null, "raman_active": true, "kinetic_energy": "Cl 75%, K 25%", "motion": "turns MoCl₆ groups"}, {"frequency_cm-1": 79, "symmetry": "Bu (⊥ b)", "relative_intensity": 7, "raman_active": false, "kinetic_energy": "K 75%, Cl 20%"}, {"frequency_cm-1": 81, "symmetry": "Au (∥ b)", "relative_intensity": 4, "raman_active": false, "kinetic_energy": "Cl 53%, Mo 32%, K 15%", "motion": "shifts MoCl₆ groups"}, {"frequency_cm-1": 83, "symmetry": "Ag", "relative_intensity": null, "raman_active": true, "kinetic_energy": "Cl 83%, K 17%", "motion": "turns MoCl₆ groups"}, {"frequency_cm-1": 85, "symmetry": "Ag", "relative_intensity": null, "raman_active": true, "kinetic_energy": "Cl 77%, K 23%", "motion": "turns MoCl₆ groups"}, {"frequency_cm-1": 85, "symmetry": "Bu (⊥ b)", "relative_intensity": 8, "raman_active": false, "kinetic_energy": "K 72%, Cl 17%"}, {"frequency_cm-1": 88, "symmetry": "Ag", "relative_intensity": null, "raman_active": true, "kinetic_energy": "K 89%"}, {"frequency_cm-1": 88, "symmetry": "Au (∥ b)", "relative_intensity": 0, "raman_active": false, "kinetic_energy": "K 44%, Cl 37%, Mo 18%"}, {"frequency_cm-1": 90, "symmetry": "Bg", "relative_intensity": null, "raman_active": true, "kinetic_energy": "K 91%"}, {"frequency_cm-1": 93, "symmetry": "Ag", "relative_intensity": null, "raman_active": true, "kinetic_energy": "Cl 74%, K 26%", "motion": "turns MoCl₆ groups"}, {"frequency_cm-1": 95, "symmetry": "Au (∥ b)", "relative_intensity": 1, "raman_active": false, "kinetic_energy": "K 61%, Cl 31%"}, {"frequency_cm-1": 95, "symmetry": "Bu (⊥ b)", "relative_intensity": 5, "raman_active": false, "kinetic_energy": "K 70%, Cl 20%"}, {"frequency_cm-1": 100, "symmetry": "Au (∥ b)", "relative_intensity": 6, "raman_active": false, "kinetic_energy": "Cl 50%, K 45%"}, {"frequency_cm-1": 101, "symmetry": "Ag", "relative_intensity": null, "raman_active": true, "kinetic_energy": "K 54%, Cl 46%"}, {"frequency_cm-1": 105, "symmetry": "Bu (⊥ b)", "relative_intensity": 19, "raman_active": false, "kinetic_energy": "K 50%, Cl 46%"}, {"frequency_cm-1": 106, "symmetry": "Ag", "relative_intensity": null, "raman_active": true, "kinetic_energy": "K 75%, Cl 25%"}, {"frequency_cm-1": 107, "symmetry": "Bg", "relative_intensity": null, "raman_active": true, "kinetic_energy": "K 60%, Cl 40%"}, {"frequency_cm-1": 109, "symmetry": "Au (∥ b)", "relative_intensity": 1, "raman_active": false, "kinetic_energy": "K 57%, Cl 38%"}, {"frequency_cm-1": 109, "symmetry": "Bu (⊥ b)", "relative_intensity": 8, "raman_active": false, "kinetic_energy": "Cl 55%, K 41%"}, {"frequency_cm-1": 111, "symmetry": "Bg", "relative_intensity": null, "raman_active": true, "kinetic_energy": "Cl 56%, K 44%"}, {"frequency_cm-1": 112, "symmetry": "Bu (⊥ b)", "relative_intensity": 18, "raman_active": false, "kinetic_energy": "Cl 48%, K 42%"}, {"frequency_cm-1": 115, "symmetry": "Ag", "relative_intensity": null, "raman_active": true, "kinetic_energy": "K 81%, Cl 19%"}, {"frequency_cm-1": 116, "symmetry": "Bg", "relative_intensity": null, "raman_active": true, "kinetic_energy": "Cl 56%, K 44%"}, {"frequency_cm-1": 117, "symmetry": "Au (∥ b)", "relative_intensity": 4, "raman_active": false, "kinetic_energy": "K 80%, Cl 17%"}, {"frequency_cm-1": 118, "symmetry": "Bu (⊥ b)", "relative_intensity": 15, "raman_active": false, "kinetic_energy": "K 46%, Cl 44%"}, {"frequency_cm-1": 120, "symmetry": "Au (∥ b)", "relative_intensity": 0, "raman_active": false, "kinetic_energy": "Cl 74%, K 18%", "motion": "bends MoCl₆ groups"}, {"frequency_cm-1": 121, "symmetry": "Bu (⊥ b)", "relative_intensity": 9, "raman_active": false, "kinetic_energy": "Cl 75%, K 21%", "motion": "bends MoCl₆ groups"}, {"frequency_cm-1": 122, "symmetry": "Au (∥ b)", "relative_intensity": 0, "raman_active": false, "kinetic_energy": "Cl 91%", "motion": "bends MoCl₆ groups"}, {"frequency_cm-1": 122, "symmetry": "Bg", "relative_intensity": null, "raman_active": true, "kinetic_energy": "K 63%, Cl 37%"}, {"frequency_cm-1": 124, "symmetry": "Ag", "relative_intensity": null, "raman_active": true, "kinetic_energy": "K 60%, Cl 40%"}, {"frequency_cm-1": 125, "symmetry": "Au (∥ b)", "relative_intensity": 5, "raman_active": false, "kinetic_energy": "Cl 56%, K 39%", "motion": "bends MoCl₆ groups"}, {"frequency_cm-1": 125, "symmetry": "Bu (⊥ b)", "relative_intensity": 16, "raman_active": false, "kinetic_energy": "Cl 52%, K 41%"}, {"frequency_cm-1": 127, "symmetry": "Bg", "relative_intensity": null, "raman_active": true, "kinetic_energy": "K 76%, Cl 24%"}, {"frequency_cm-1": 128, "symmetry": "Ag", "relative_intensity": null, "raman_active": true, "kinetic_energy": "K 57%, Cl 43%"}, {"frequency_cm-1": 131, "symmetry": "Bg", "relative_intensity": null, "raman_active": true, "kinetic_energy": "K 61%, Cl 39%"}, {"frequency_cm-1": 131, "symmetry": "Bu (⊥ b)", "relative_intensity": 2, "raman_active": false, "kinetic_energy": "Cl 57%, K 32%", "motion": "bends MoCl₆ groups"}, {"frequency_cm-1": 133, "symmetry": "Bu (⊥ b)", "relative_intensity": 1, "raman_active": false, "kinetic_energy": "Cl 78%, K 20%", "motion": "bends MoCl₆ groups"}, {"frequency_cm-1": 136, "symmetry": "Au (∥ b)", "relative_intensity": 19, "raman_active": false, "kinetic_energy": "Cl 46%, K 39%, Mo 16%"}, {"frequency_cm-1": 136, "symmetry": "Au (∥ b)", "relative_intensity": 0, "raman_active": false, "kinetic_energy": "Cl 63%, K 34%", "motion": "bends MoCl₆ groups"}, {"frequency_cm-1": 137, "symmetry": "Ag", "relative_intensity": null, "raman_active": true, "kinetic_energy": "Cl 67%, K 33%", "motion": "bends MoCl₆ groups"}, {"frequency_cm-1": 138, "symmetry": "Bg", "relative_intensity": null, "raman_active": true, "kinetic_energy": "Cl 63%, K 37%", "motion": "bends MoCl₆ groups"}, {"frequency_cm-1": 142, "symmetry": "Bu (⊥ b)", "relative_intensity": 1, "raman_active": false, "kinetic_energy": "Cl 76%, K 20%", "motion": "bends MoCl₆ groups"}, {"frequency_cm-1": 142, "symmetry": "Au (∥ b)", "relative_intensity": 0, "raman_active": false, "kinetic_energy": "Cl 71%, K 21%", "motion": "bends MoCl₆ groups"}, {"frequency_cm-1": 143, "symmetry": "Ag", "relative_intensity": null, "raman_active": true, "kinetic_energy": "Cl 77%, K 23%", "motion": "bends MoCl₆ groups"}, {"frequency_cm-1": 144, "symmetry": "Bu (⊥ b)", "relative_intensity": 2, "raman_active": false, "kinetic_energy": "Cl 56%, K 32%", "motion": "bends MoCl₆ groups"}, {"frequency_cm-1": 145, "symmetry": "Au (∥ b)", "relative_intensity": 3, "raman_active": false, "kinetic_energy": "Cl 58%, K 36%"}, {"frequency_cm-1": 148, "symmetry": "Ag", "relative_intensity": null, "raman_active": true, "kinetic_energy": "Cl 88%", "motion": "bends MoCl₆ groups"}, {"frequency_cm-1": 148, "symmetry": "Bg", "relative_intensity": null, "raman_active": true, "kinetic_energy": "Cl 63%, K 37%", "motion": "bends MoCl₆ groups"}, {"frequency_cm-1": 149, "symmetry": "Au (∥ b)", "relative_intensity": 1, "raman_active": false, "kinetic_energy": "Cl 76%, K 16%", "motion": "bends MoCl₆ groups"}, {"frequency_cm-1": 153, "symmetry": "Bg", "relative_intensity": null, "raman_active": true, "kinetic_energy": "Cl 91%", "motion": "bends MoCl₆ groups"}, {"frequency_cm-1": 154, "symmetry": "Bu (⊥ b)", "relative_intensity": 1, "raman_active": false, "kinetic_energy": "Cl 71%, K 19%", "motion": "bends MoCl₆ groups"}, {"frequency_cm-1": 155, "symmetry": "Au (∥ b)", "relative_intensity": 2, "raman_active": false, "kinetic_energy": "Cl 73%", "motion": "bends MoCl₆ groups"}, {"frequency_cm-1": 157, "symmetry": "Ag", "relative_intensity": null, "raman_active": true, "kinetic_energy": "Cl 73%, K 27%", "motion": "bends MoCl₆ groups"}, {"frequency_cm-1": 158, "symmetry": "Au (∥ b)", "relative_intensity": 2, "raman_active": false, "kinetic_energy": "Cl 70%, K 16%", "motion": "bends MoCl₆ groups"}, {"frequency_cm-1": 158, "symmetry": "Bg", "relative_intensity": null, "raman_active": true, "kinetic_energy": "Cl 71%, K 29%", "motion": "bends MoCl₆ groups"}, {"frequency_cm-1": 160, "symmetry": "Bu (⊥ b)", "relative_intensity": 9, "raman_active": false, "kinetic_energy": "Cl 72%, Mo 17%", "motion": "bends MoCl₆ groups"}, {"frequency_cm-1": 164, "symmetry": "Ag", "relative_intensity": null, "raman_active": true, "kinetic_energy": "Cl 74%, K 26%", "motion": "bends MoCl₆ groups"}, {"frequency_cm-1": 166, "symmetry": "Bu (⊥ b)", "relative_intensity": 15, "raman_active": false, "kinetic_energy": "Cl 65%, K 21%", "motion": "bends MoCl₆ groups"}, {"frequency_cm-1": 166, "symmetry": "Bg", "relative_intensity": null, "raman_active": true, "kinetic_energy": "Cl 76%, K 24%", "motion": "bends MoCl₆ groups"}, {"frequency_cm-1": 167, "symmetry": "Au (∥ b)", "relative_intensity": 5, "raman_active": false, "kinetic_energy": "Cl 72%, K 18%", "motion": "bends MoCl₆ groups"}, {"frequency_cm-1": 168, "symmetry": "Au (∥ b)", "relative_intensity": 18, "raman_active": false, "kinetic_energy": "Cl 79%", "motion": "bends MoCl₆ groups"}, {"frequency_cm-1": 169, "symmetry": "Ag", "relative_intensity": null, "raman_active": true, "kinetic_energy": "Cl 72%, K 28%", "motion": "bends MoCl₆ groups"}, {"frequency_cm-1": 172, "symmetry": "Bg", "relative_intensity": null, "raman_active": true, "kinetic_energy": "Cl 77%, K 23%", "motion": "bends MoCl₆ groups"}, {"frequency_cm-1": 172, "symmetry": "Bu (⊥ b)", "relative_intensity": 15, "raman_active": false, "kinetic_energy": "Cl 81%", "motion": "bends MoCl₆ groups"}, {"frequency_cm-1": 176, "symmetry": "Bu (⊥ b)", "relative_intensity": 7, "raman_active": false, "kinetic_energy": "Cl 71%, K 20%", "motion": "bends MoCl₆ groups"}, {"frequency_cm-1": 181, "symmetry": "Bg", "relative_intensity": null, "raman_active": true, "kinetic_energy": "Cl 66%, K 34%", "motion": "bends MoCl₆ groups"}, {"frequency_cm-1": 181, "symmetry": "Ag", "relative_intensity": null, "raman_active": true, "kinetic_energy": "Cl 60%, K 40%", "motion": "bends MoCl₆ groups"}, {"frequency_cm-1": 183, "symmetry": "Bu (⊥ b)", "relative_intensity": 6, "raman_active": false, "kinetic_energy": "Cl 59%, K 26%", "motion": "bends MoCl₆ groups"}, {"frequency_cm-1": 184, "symmetry": "Au (∥ b)", "relative_intensity": 0, "raman_active": false, "kinetic_energy": "Cl 73%, Mo 19%", "motion": "bends MoCl₆ groups"}, {"frequency_cm-1": 187, "symmetry": "Bu (⊥ b)", "relative_intensity": 18, "raman_active": false, "kinetic_energy": "Cl 67%, K 18%", "motion": "bends MoCl₆ groups"}, {"frequency_cm-1": 191, "symmetry": "Au (∥ b)", "relative_intensity": 0, "raman_active": false, "kinetic_energy": "Cl 58%, K 27%, Mo 15%", "motion": "bends MoCl₆ groups"}, {"frequency_cm-1": 239, "symmetry": "Ag", "relative_intensity": null, "raman_active": true, "kinetic_energy": "Cl 99%", "motion": "stretches Mo–Cl antisymmetrically"}, {"frequency_cm-1": 242, "symmetry": "Bg", "relative_intensity": null, "raman_active": true, "kinetic_energy": "Cl 100%", "motion": "stretches Mo–Cl antisymmetrically"}, {"frequency_cm-1": 251, "symmetry": "Ag", "relative_intensity": null, "raman_active": true, "kinetic_energy": "Cl 100%", "motion": "stretches Mo–Cl antisymmetrically"}, {"frequency_cm-1": 255, "symmetry": "Bg", "relative_intensity": null, "raman_active": true, "kinetic_energy": "Cl 99%", "motion": "stretches Mo–Cl antisymmetrically"}, {"frequency_cm-1": 256, "symmetry": "Ag", "relative_intensity": null, "raman_active": true, "kinetic_energy": "Cl 100%", "motion": "stretches Mo–Cl antisymmetrically"}, {"frequency_cm-1": 258, "symmetry": "Bg", "relative_intensity": null, "raman_active": true, "kinetic_energy": "Cl 99%", "motion": "stretches Mo–Cl antisymmetrically"}, {"frequency_cm-1": 268, "symmetry": "Bu (⊥ b)", "relative_intensity": 23, "raman_active": false, "kinetic_energy": "Cl 54%, Mo 45%", "motion": "stretches Mo–Cl antisymmetrically"}, {"frequency_cm-1": 269, "symmetry": "Au (∥ b)", "relative_intensity": 28, "raman_active": false, "kinetic_energy": "Cl 54%, Mo 45%", "motion": "stretches Mo–Cl antisymmetrically"}, {"frequency_cm-1": 269, "symmetry": "Ag", "relative_intensity": null, "raman_active": true, "kinetic_energy": "Cl 99%", "motion": "stretches Mo–Cl antisymmetrically"}, {"frequency_cm-1": 279, "symmetry": "Bg", "relative_intensity": null, "raman_active": true, "kinetic_energy": "Cl 99%", "motion": "stretches Mo–Cl antisymmetrically"}, {"frequency_cm-1": 281, "symmetry": "Bu (⊥ b)", "relative_intensity": 49, "raman_active": false, "kinetic_energy": "Cl 57%, Mo 43%", "motion": "stretches Mo–Cl antisymmetrically"}, {"frequency_cm-1": 285, "symmetry": "Au (∥ b)", "relative_intensity": 65, "raman_active": false, "kinetic_energy": "Cl 57%, Mo 43%", "motion": "stretches Mo–Cl antisymmetrically"}, {"frequency_cm-1": 291, "symmetry": "Bg", "relative_intensity": null, "raman_active": true, "kinetic_energy": "Cl 100%", "motion": "stretches Mo–Cl symmetrically"}, {"frequency_cm-1": 291, "symmetry": "Bu (⊥ b)", "relative_intensity": 42, "raman_active": false, "kinetic_energy": "Cl 56%, Mo 43%", "motion": "stretches Mo–Cl antisymmetrically"}, {"frequency_cm-1": 292, "symmetry": "Au (∥ b)", "relative_intensity": 19, "raman_active": false, "kinetic_energy": "Cl 56%, Mo 44%", "motion": "stretches Mo–Cl antisymmetrically"}, {"frequency_cm-1": 292, "symmetry": "Ag", "relative_intensity": null, "raman_active": true, "kinetic_energy": "Cl 99%", "motion": "stretches Mo–Cl symmetrically"}, {"frequency_cm-1": 295, "symmetry": "Bu (⊥ b)", "relative_intensity": 100, "raman_active": false, "kinetic_energy": "Cl 58%, Mo 42%", "motion": "stretches Mo–Cl antisymmetrically"}, {"frequency_cm-1": 299, "symmetry": "Au (∥ b)", "relative_intensity": 17, "raman_active": false, "kinetic_energy": "Cl 57%, Mo 42%", "motion": "stretches Mo–Cl antisymmetrically"}, {"frequency_cm-1": 303, "symmetry": "Bg", "relative_intensity": null, "raman_active": true, "kinetic_energy": "Cl 98%", "motion": "stretches Mo–Cl symmetrically"}, {"frequency_cm-1": 307, "symmetry": "Bu (⊥ b)", "relative_intensity": 55, "raman_active": false, "kinetic_energy": "Cl 59%, Mo 41%", "motion": "stretches Mo–Cl antisymmetrically"}, {"frequency_cm-1": 307, "symmetry": "Ag", "relative_intensity": null, "raman_active": true, "kinetic_energy": "Cl 98%", "motion": "stretches Mo–Cl symmetrically"}, {"frequency_cm-1": 308, "symmetry": "Au (∥ b)", "relative_intensity": 4, "raman_active": false, "kinetic_energy": "Cl 59%, Mo 40%", "motion": "stretches Mo–Cl antisymmetrically"}, {"frequency_cm-1": 326, "symmetry": "Au (∥ b)", "relative_intensity": 3, "raman_active": false, "kinetic_energy": "Cl 60%, Mo 39%", "motion": "stretches Mo–Cl antisymmetrically"}, {"frequency_cm-1": 327, "symmetry": "Bu (⊥ b)", "relative_intensity": 7, "raman_active": false, "kinetic_energy": "Cl 61%, Mo 38%", "motion": "stretches Mo–Cl antisymmetrically"}]}, "ground_state": {"method": "r²SCAN+U+rVV10", "program": "dft", "energy_above_hull_meV_per_atom": 0, "magnetic_order": "antiferromagnetic"}, "notes_on_the_results": {"notes": ["Those differ slightly, which adds to the error of any difference between the runs, and can by itself fail a check.", "The field's k-mesh was a little too coarse. So HSE06's response is corrected by half of the change that PBEsol+U shows from that mesh to a converged one, since HSE06's electronic permittivity changed by about that share in our tests. Uncorrected, the mean electronic permittivity is 2.75. In our tests HSE06's electronic permittivity was 5% below the measured one in MnO, and 7 to 25% below PBEsol+U's in four oxides.", "The Born charges, as means over directions and each element's atoms, are 1.21 for K, 2.62 for Mo and −1.04 for Cl. A line's dipole needn't follow from the mean Born charges, since their principal values run from −1.81 to −0.64 for Cl.", "The remaining notes are on the crystal's structure and ground state.", "Only estimates put some other structures of this formula higher, so one may still be lower. They rest partly on a stored DFT result in the DFT code's r²SCAN+U, shifted by a fit to the scale of the DFT code's r²SCAN+U+rVV10, and partly on a structure that a learned potential relaxed, and DFT didn't.", "The spins lie 7.1 Å or more apart and hardly couple, so they would be paramagnetic at all but the lowest temperatures.", "The gap in r²SCAN+U+rVV10 may be too narrow, but a U on Mo or W can also open a gap in a crystal that is really a metal."]}, "run_times": {"this_property": ["r²SCAN+U+rVV10 finite-difference Γ-point phonons with their ground state (40 atoms, 12 k-points, spin-polarised): 49 min on 16 vCPUs (Intel Xeon).", "r²SCAN+U+rVV10 single point with Berry-phase polarisation, 61 runs (40 atoms, 12 k-points, spin-polarised): 32 to 79 s each on 16 vCPUs (Intel Xeon), summing to 49 min.", "HSE06 single point (40 atoms, 2 k-points, spin-polarised): 48 s on 16 vCPUs (Intel Xeon).", "HSE06 DFPT permittivity and Born charges with their ground state (40 atoms, 2 k-points, spin-polarised): 30 min on 32 vCPUs (Intel Xeon).", "PBEsol+U single point, 2 runs (40 atoms, spin-polarised): 46 s (12 k-points) and 49 s (36 k-points) on 16 vCPUs (Intel Xeon).", "PBEsol+U single point with band energies, 2 runs (40 atoms, 36 k-points, spin-polarised): 1.9 min (bands at 29 k-points) and 2.2 min (bands at 78 k-points) on 16 vCPUs (Intel Xeon).", "PBEsol+U DFPT permittivity and Born charges with their ground state (40 atoms, 2 k-points, spin-polarised): 5.0 min on 16 vCPUs (Intel Xeon).", "PBEsol+U DFPT permittivity and Born charges with their ground state (40 atoms, 12 k-points, further k-points of its own for the field's response, spin-polarised): 4.5 min on 16 vCPUs (Intel Xeon).", "Together these used 47 vCPU-hours."]}}